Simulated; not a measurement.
{"formula": "Bi12NiO20", "space_group": "C2", "property": "magnetic ground state among collinear orders", "method": {"name": "r²SCAN+U (U = 2.4 eV on Ni)", "program": "dft", "known_error": "On oxides and halides with a U in our tests, it told rightly whether a magnet has a net moment or is an antiferromagnet in 158 of 184, missed measured ordered moments by 0.3 μB on average, and gave an order to 10 of 11 that really have none. Its competing phases and elements may have used one too. Put on one zero, their energies agreed within 0.13 meV per atom in nine of ten, but about one magnetic run in fifty ended in another state."}, "notes": ["The moments are spins alone, and a site's is that within a sphere whose radius is about 0.4 of its atom's shortest bond.", "A label such as O3 counts that element's sites, in the structure's order.", "The values with spin–orbit coupling rest on a further run, with no atom moved and the spins started along c. All the others leave it out.", "The ground state's band edges weren't searched for again with spin–orbit coupling, so its gap with that may be too wide. The ground state's two gaps alone don't show whether spin–orbit coupling has inverted the bands.", "In our tests on oxides, the gap in r²SCAN with a U missed measured ones by 0.5 eV on average, and was about as often too wide as too narrow."], "caution": "Some of these results are doubtful; see the notes after them.", "structure": {"cell": {"a": 14.282, "b": 10.22, "c": 10.158, "beta": 134.62}, "sites": [["Bi", "4c", 0.0104, 0, 0.8365], ["Bi", "4c", 0.0189, 0.3633, 0.1971], ["Bi", "4c", 0.1706, 0.6741, 0.4876], ["Bi", "4c", 0.1824, 0.0138, 0.6674], ["Bi", "4c", 0.1819, 0.7061, 0.865], ["Bi", "4c", 0.1832, 0.368, 0.6988], ["Ni", "2a", 0, 0.6914, 0], ["O", "4c", 0.0114, 0.4369, 0.6442], ["O", "4c", 0.0141, 0.9421, 0.3821], ["O", "4c", 0.0966, 0.7984, 0.208], ["O", "4c", 0.1148, 0.5979, 0.0163], ["O", "4c", 0.1274, 0.1827, 0.8802], ["O", "4c", 0.1387, 0.2063, 0.3913], ["O", "4c", 0.1944, 0.8885, 0.9982], ["O", "4c", 0.1949, 0.4978, 0.3896], ["O", "4c", 0.2494, 0.3245, 0.2374], ["O", "4c", 0.2486, 0.5584, 0.7356]], "relaxed_in": "r²SCAN+U (U = 2.4 eV on Ni)", "starting_structure": "a calculated one from the Alexandria database"}, "values": {"magnetic_order": "ferromagnetic", "kind_of_order_is_decided_in_this_method": true, "net_moment_μB_per_formula_unit": 4.0, "magnetisation_T": 0.088, "site_moments_μB": {"Ni": 1.93, "O3": 0.26, "O4": 0.45, "O2": 0.05}, "with_spin_orbit": {"sizes_of_spin_moments_μB": {"Ni": 1.92, "O": {"from": 0.0, "to": 0.45}}, "net_spin_moment_μB_per_formula_unit": 3.99}, "without_it_on_the_same_k_points": {"sizes_of_spin_moments_μB": {"Ni": 1.93, "O": {"from": 0.01, "to": 0.45}}, "net_spin_moment_μB_per_formula_unit": 4.0}, "list_of_orders_from_another_structure_or_filling": [{"order": "parallel spins", "energy_meV_per_magnetic_atom": 0}, {"order": "spins opposed in 1/4 of the Ni–Ni pairs at 8.79 Å", "energy_meV_per_magnetic_atom": 12.0}, {"order": "spins opposed in half of the Ni–Ni pairs at 8.79 Å", "energy_meV_per_magnetic_atom": 25}, {"order": "spins opposed in all of the Ni–Ni pairs at 8.79 Å", "energy_meV_per_magnetic_atom": 44}]}, "ground_state": {"method": "r²SCAN+U", "program": "dft", "energy_above_hull_meV_per_atom": 45}, "notes_on_the_results": {"notes": ["By their coarse meshes of k-points, the list's energies can be several meV off.", "The runs in the list of orders had another structure, spin state or filling of the orbitals than the ground state, so their energies don't measure the coupling of its spins.", "The crystal's relaxation began in space group I23 with 33 atoms in the primitive cell, and didn't keep that symmetry.", "This is the lowest state found from nine collinear starts. The list's distances and energies, per Ni, are from rougher runs with fewer k-points, on the structure to which parallel spins first relaxed. With the two compared states relaxed and with the full k-points, the best other state lies 4.2 meV per Ni higher. The list leaves out the state without moments, which lies at +1601.", "Parallel spins gain 42 meV per Ni on leaving the crystal's symmetry, under which the electrons share a degenerate level's orbitals equally. That comes from filling some of those orbitals rather than others, together with the distortion, and mostly from the filling if the atoms hardly move.", "The electrons with a U may settle in several states, and this is the lowest that a search found in this cell."]}}